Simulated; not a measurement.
{"formula": "C15H18Cl2O", "space_group": "C2", "property": "electric field gradients and quadrupole couplings", "method": {"name": "r²SCAN+rVV10", "program": "dft", "known_error": "In our tests on 74 crystals, 83 quadrupole couplings of various elements lay typically 10% from the measured ones, and within 25% four times in five, though small ones can be far off."}, "notes": ["The gradients are for atoms at rest. Vzz is the tensor's principal value of largest size. A coupling is the size of eQVzz/h, for the isotope's tabulated quadrupole moment Q (Stone, IAEA, INDC(NDS)-0833, 2021). A site's number counts its element's sites in the structure's order.", "Our tests had no ²H. Where water or a CH₃, NH₃ or NH₄ group turns, a measured coupling is an average, and can be far smaller.", "The remaining notes are on the crystal's structure and ground state.", "In a crystal of molecules, the gap in r²SCAN+rVV10 was typically 35 to 45% narrower than by G₀W₀ in our tests."], "caution": "Some of these results are doubtful; see the notes after them.", "values": {"sites": {"C1": {"Vzz_1e21_V_per_m2": 2.75, "asymmetry": 0.2}, "C2": {"Vzz_1e21_V_per_m2": 3.01, "asymmetry": 0.14}, "C3": {"Vzz_1e21_V_per_m2": 1.34, "asymmetry": 0.32}, "C4": {"Vzz_1e21_V_per_m2": 3.0, "asymmetry": 0.17}, "C5": {"Vzz_1e21_V_per_m2": 2.7, "asymmetry": 0.2}, "C6": {"Vzz_1e21_V_per_m2": 3.57, "asymmetry": 0.37}, "C7": {"Vzz_1e21_V_per_m2": 2.74, "asymmetry": 0.13}, "C8": {"Vzz_1e21_V_per_m2": 2.93, "asymmetry": 0.3}, "C9": {"Vzz_1e21_V_per_m2": 0.85, "asymmetry": 0.52}, "C10": {"Vzz_1e21_V_per_m2": 3.51, "asymmetry": 0.29}, "C11": {"Vzz_1e21_V_per_m2": 0.51, "asymmetry": 0.78}, "C12": {"Vzz_1e21_V_per_m2": 0.46, "asymmetry": 0.66}, "C13": {"Vzz_1e21_V_per_m2": -0.63, "asymmetry": 0.58}, "C14": {"Vzz_1e21_V_per_m2": 0.58, "asymmetry": 0.82}, "C15": {"Vzz_1e21_V_per_m2": 5.01, "asymmetry": 0.03}, "H1": {"Vzz_1e21_V_per_m2": 2.76, "asymmetry": 0.04, "isotope": "2H", "quadrupole_coupling_size_MHz": 0.191, "highest_NQR_line_MHz": 0.145}, "H2": {"Vzz_1e21_V_per_m2": 2.89, "asymmetry": 0.06, "isotope": "2H", "quadrupole_coupling_size_MHz": 0.2, "highest_NQR_line_MHz": 0.153}, "H3": {"Vzz_1e21_V_per_m2": 2.88, "asymmetry": 0.06, "isotope": "2H", "quadrupole_coupling_size_MHz": 0.199, "highest_NQR_line_MHz": 0.152}, "H4": {"Vzz_1e21_V_per_m2": 2.72, "asymmetry": 0.04, "isotope": "2H", "quadrupole_coupling_size_MHz": 0.188, "highest_NQR_line_MHz": 0.143}, "H5": {"Vzz_1e21_V_per_m2": 2.82, "asymmetry": 0.04, "isotope": "2H", "quadrupole_coupling_size_MHz": 0.195, "highest_NQR_line_MHz": 0.148}, "H6": {"Vzz_1e21_V_per_m2": 2.9, "asymmetry": 0.07, "isotope": "2H", "quadrupole_coupling_size_MHz": 0.201, "highest_NQR_line_MHz": 0.154}, "H7": {"Vzz_1e21_V_per_m2": 2.83, "asymmetry": 0.07, "isotope": "2H", "quadrupole_coupling_size_MHz": 0.196, "highest_NQR_line_MHz": 0.15}, "H8": {"Vzz_1e21_V_per_m2": 2.75, "asymmetry": 0.02, "isotope": "2H", "quadrupole_coupling_size_MHz": 0.19, "highest_NQR_line_MHz": 0.144}, "H9": {"Vzz_1e21_V_per_m2": 2.73, "asymmetry": 0.02, "isotope": "2H", "quadrupole_coupling_size_MHz": 0.188, "highest_NQR_line_MHz": 0.142}, "H10": {"Vzz_1e21_V_per_m2": 2.7, "asymmetry": 0.01, "isotope": "2H", "quadrupole_coupling_size_MHz": 0.187, "highest_NQR_line_MHz": 0.141}, "H11": {"Vzz_1e21_V_per_m2": 2.88, "asymmetry": 0.08, "isotope": "2H", "quadrupole_coupling_size_MHz": 0.199, "highest_NQR_line_MHz": 0.153}, "H12": {"Vzz_1e21_V_per_m2": 2.69, "asymmetry": 0.02, "isotope": "2H", "quadrupole_coupling_size_MHz": 0.186, "highest_NQR_line_MHz": 0.14}, "H13": {"Vzz_1e21_V_per_m2": 2.77, "asymmetry": 0.01, "isotope": "2H", "quadrupole_coupling_size_MHz": 0.192, "highest_NQR_line_MHz": 0.144}, "H14": {"Vzz_1e21_V_per_m2": 2.74, "asymmetry": 0.01, "isotope": "2H", "quadrupole_coupling_size_MHz": 0.189, "highest_NQR_line_MHz": 0.142}, "H15": {"Vzz_1e21_V_per_m2": 2.63, "asymmetry": 0.04, "isotope": "2H", "quadrupole_coupling_size_MHz": 0.182, "highest_NQR_line_MHz": 0.138}, "H16": {"Vzz_1e21_V_per_m2": 2.67, "asymmetry": 0.02, "isotope": "2H", "quadrupole_coupling_size_MHz": 0.185, "highest_NQR_line_MHz": 0.139}, "H17": {"Vzz_1e21_V_per_m2": 2.7, "asymmetry": 0.01, "isotope": "2H", "quadrupole_coupling_size_MHz": 0.187, "highest_NQR_line_MHz": 0.141}, "H18": {"Vzz_1e21_V_per_m2": 2.58, "asymmetry": 0.07, "isotope": "2H", "quadrupole_coupling_size_MHz": 0.178, "highest_NQR_line_MHz": 0.137}, "O": {"Vzz_1e21_V_per_m2": 17.3, "asymmetry": 0.94, "isotope": "17O", "quadrupole_coupling_size_MHz": 10.7, "highest_NQR_line_MHz": 2.87}, "Cl1": {"Vzz_1e21_V_per_m2": 35.4, "asymmetry": 0.15, "Vzz_axis": "towards a neighbouring C", "isotope": "35Cl", "quadrupole_coupling_size_MHz": 69.9, "highest_NQR_line_MHz": 35.1}, "Cl2": {"Vzz_1e21_V_per_m2": 33.9, "asymmetry": 0.1, "Vzz_axis": "towards a neighbouring C", "isotope": "35Cl", "quadrupole_coupling_size_MHz": 67.0, "highest_NQR_line_MHz": 33.5}}}, "structure": {"cell": {"a": 18.097, "b": 7.14, "c": 10.613, "beta": 91.2}, "sites": [["C", "4c", 0.0236, 0.0022, 0.2053], ["C", "4c", 0.0255, 0.938, 0.3291], ["C", "4c", 0.0419, 0.5, 0.8485], ["C", "4c", 0.0732, 0.9304, 0.1195], ["C", "4c", 0.0773, 0.8041, 0.3666], ["C", "4c", 0.0959, 0.4016, 0.769], ["C", "4c", 0.1246, 0.7957, 0.1572], ["C", "4c", 0.1278, 0.7318, 0.2815], ["C", "4c", 0.1492, 0.3858, 0.3093], ["C", "4c", 0.1619, 0.3308, 0.8032], ["C", "4c", 0.1905, 0.945, 0.6862], ["C", "4c", 0.1819, 0.5838, 0.3256], ["C", "4c", 0.2013, 0.2375, 0.3633], ["C", "4c", 0.2231, 0.7483, 0.6971], ["C", "4c", 0.2443, 0.0885, 0.74], ["H", "4c", 0.0113, 0.4274, 0.153], ["H", "4c", 0.0166, 0.1071, 0.8235], ["H", "4c", -0.0132, 0.9939, 0.396], ["H", "4c", 0.0316, 0.6409, 0.8118], ["H", "4c", 0.0622, 0.5111, 0.9454], ["H", "4c", 0.0723, 0.9791, 0.0227], ["H", "4c", 0.0787, 0.7544, 0.4634], ["H", "4c", 0.0954, 0.3801, 0.3541], ["H", "4c", 0.1381, 0.9541, 0.7357], ["H", "4c", 0.1387, 0.3597, 0.2086], ["H", "4c", 0.1628, 0.7421, 0.0888], ["H", "4c", 0.179, 0.9794, 0.5871], ["H", "4c", 0.1852, 0.6476, 0.6532], ["H", "4c", 0.1776, 0.0981, 0.3496], ["H", "4c", 0.1928, 0.6054, 0.4267], ["H", "4c", 0.2075, 0.2603, 0.4652], ["H", "4c", 0.2284, 0.7085, 0.7969], ["H", "4c", 0.2527, 0.0645, 0.8412], ["O", "4c", 0.2137, 0.2768, 0.7243], ["Cl", "4c", 0.0715, 0.3905, 0.6096], ["Cl", "4c", 0.1876, 0.3294, 0.9643]], "relaxed_in": "r²SCAN+rVV10", "starting_structure": "a measured one from the Crystallography Open Database"}, "ground_state": {"method": "r²SCAN+rVV10", "program": "dft", "energy_above_hull_meV_per_atom": 156, "magnetic_order": "none"}, "notes_on_the_results": {"notes": ["By Löwdin's projections, Cl1's p orbital along the axis of Vzz holds 1.27 electrons, and the two across it 1.94 each on average; Cl2's p orbital along the axis of Vzz holds 1.30 electrons, and the two across it 1.93 each on average. These counts move charge from anions to cations, so they compare only between sites with like neighbours, and to about 0.03 electron. In our tests such counts followed large changes of a gradient, but not always those of about 10%.", "Where the asymmetry is near 1, Vzz's sign and axis say little.", "The remaining notes are on the crystal's structure and ground state.", "Its volume ends 8% smaller than in the measured structure from which it began. The calculation leaves out thermal and zero-point expansion."]}, "run_times": {"this_property": ["r²SCAN+rVV10 single point with electric field gradients (72 atoms, 60 k-points): 26 s on 16 vCPUs (AMD EPYC).", "r²SCAN+rVV10 single point (72 atoms, 60 k-points): 68 s on 16 vCPUs (Intel Xeon).", "Together these used 25 vCPU-minutes."]}}